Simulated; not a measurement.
{"formula": "Ti5Ru4Cu", "space_group": "P4/mmm", "property": "Mössbauer parameters", "of": {"nucleus": "99Ru"}, "method": {"name": "r²SCAN", "program": "dft", "known_error": "In our tests its isomer shifts missed 11 measured ones by 0.06 mm/s on average, of a range of 1.9."}, "notes": ["The parameters are for atoms at rest. Velocities are for the γ ray of 89.4 keV. The coupling is eQVzz, for the excited level's tabulated quadrupole moment Q of +231 mb (Stone, IAEA, INDC(NDS)-0833, 2021). A site's number counts its element's sites in the structure's order.", "The isomer shift is against Ru metal, from the density at the nucleus by a straight line that is fitted to the measured shifts of 11 sites. Four of those are complex ions, which we calculated in salts of our own choice. We haven't compared this nucleus's calculated couplings with measured ones."], "caution": "Some of these results are doubtful; see the notes after them.", "structure": {"cell": {"a": 3.066, "c": 15.311}, "sites": [["Ti", "1a", 0, 0, 0], ["Ti", "2g", 0, 0, 0.2001], ["Ti", "2g", 0, 0, 0.3997], ["Ru", "2h", 0.5, 0.5, 0.1002], ["Ru", "2h", 0.5, 0.5, 0.3012], ["Cu", "1d", 0.5, 0.5, 0.5]], "relaxed_in": "r²SCAN", "starting_structure": "a calculated one from the Alexandria database"}, "values": {"sites": {"Ru1": {"isomer_shift_mm_per_s": 0.03, "quadrupole_coupling_mm_per_s": 0.01}, "Ru2": {"isomer_shift_mm_per_s": 0.08, "quadrupole_coupling_mm_per_s": 0.04, "Vzz_1e21_V_per_m2": 0.53, "asymmetry": 0, "Vzz_axis": "along c"}}, "mean_isomer_shift_mm_per_s": 0.05}, "ground_state": {"method": "r²SCAN", "program": "dft", "energy_above_hull_meV_per_atom": 29, "magnetic_order": "none"}, "notes_on_the_results": {"notes": ["At Ru1, a coarser mesh of k-points changes the quadrupole coupling by 0.01 mm/s.", "So its gradient, in 10²¹ V/m², isn't given as a value: Vzz = +0.119 along c and η = 0.", "At Ru2, a coarser mesh of k-points changes the quadrupole coupling by 0.01 mm/s.", "By Löwdin's projections, Ru1's d orbitals hold 7.43 electrons, and dxy + dx²−y² − (dxz + dyz)/2 − dz² is −0.01, with z along the axis of Vzz; Ru2's d orbitals hold 7.43 electrons, and dxy + dx²−y² − (dxz + dyz)/2 − dz² is −0.01, with z along the axis of Vzz. These counts move charge from anions to cations, so they compare only between sites with like neighbours, and to about 0.03 electron. A positive imbalance makes Vzz more positive, but uneven p orbitals, which aren't counted, often outweigh it."]}, "run_times": {"this_property": ["r²SCAN single point with electric field gradients (10 atoms, 2,888 k-points): 20 s on 16 vCPUs (AMD EPYC).", "r²SCAN single point with electric field gradients (10 atoms, 1,350 k-points): 50 s on 4 vCPUs (AMD EPYC).", "r²SCAN single point (10 atoms, 676 k-points): 38 s on 4 vCPUs (AMD EPYC).", "Together these used 11 vCPU-minutes."]}}